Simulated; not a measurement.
{"material": "GaN with Zn on 25% of the cation sites and Zr on 25% of the cation sites, stress-free", "series": ["GaN with 12 X on cation sites and 12 Zr on cation sites, in a cell of 48 formula units, stress-free: the element X changes", "GaN with 12 Zn on cation sites and 12 X on cation sites, in a cell of 48 formula units, stress-free: the element X changes", "GaN with n Zn on cation sites and n Zr on cation sites, in a cell of 48 formula units, stress-free: the number n changes"], "method": "Plane-wave PAW DFT in our DFT code, with static nuclei, in a neutral periodic cell of 48 formula units, Ga24Zn12Zr12N48. Structures were searched with the learned potential PET-MAD, which also proposed the steps, and relaxed on r²SCAN+rVV10's forces at the k-point (¼, ¼, ¼). Values in r²SCAN, PBEsol and LDA are each relaxed again in that functional, on its own lattice, and HSE06's are single points on the r²SCAN+rVV10 structures. Energies, gaps and charges are taken on four k-points that include Γ, after a search for lower electronic states, which also tries spin in the main method, and in the others if the gap is narrow. A gap is between the last filled and the first empty level there, a defect's included. The smooth cutoff is centred at 570 eV, or 510 eV in HSE06. The cell's size and c/a are free, and it keeps its hexagonal or cubic shape. The cations are in one fixed quasi-random arrangement. Coordinations are Hoppe's effective ones, with their weighted bond lengths. The layered structure is the wurtzite's own cell, relaxed with each column's mean buckling held at zero, so it needn't be a minimum. Rock salt and zinc blende have a quasi-random arrangement of their own. Two cells' levels are lined up by the mean electrostatic potential at their N atoms. There is no vibrational, surface or interface energy.", "known_errors": ["The checks against measurements give mean differences, for r²SCAN+rVV10 unless another method is named. Our marks were set beforehand. A value's is in brackets, and changes between compositions or stresses have to be within 50% of their size, with 80% going the right way.", "The lattice constant a, against AlScN and GaScN films: 0.8% off on 13 values (mark 1%); the changes are 31% off; 9 of 9 go the right way. This met our marks.", "The ratio c/a, against AlScN, AlBN, GaScN and ZnMgO films: 0.9% off on 20 values (mark 1.5%); the changes are 33% off; 12 of 12 go the right way. This met our marks.", "The HSE06 gap, against AlScN, AlBN, AlYN and ZnMgO films: 12% off on 13 values (mark 10%); the changes are 39% off; 7 of 8 go the right way. This missed our marks.", "The dopant's share past which rock salt is lower than wurtzite, against where it first appears in films: 33% off on 4 values (mark 25%). This missed our marks. It's 49% against 35 to 40% in AlScN, 37% against 58% in ZnMgO, and 19% against 30% in AlCrN.", "Other dopants weren't checked, nor the effects of vacancies or strain.", "VASP's r²SCAN+rVV10 differs by 1% on 7 energies (of 339 meV per formula unit on average).", "In undoped crystals, on 33 energies (of 350 meV per formula unit on average), the differences from the RPA are 3% for r²SCAN+rVV10, 5% for r²SCAN, 9% for PBEsol, 6% for LDA and 4% for HSE06.", "A doped cell's stress-free phases are searched twice, the second time harder. So a lower form may remain.", "Another quasi-random arrangement of the dopants changed 36 energies between phases by 5% on average, and 27 meV per formula unit at most."], "energy_over_the_wurtzite_phase_meV_per_formula_unit": {"layered hexagonal (held flat)": {"r²SCAN+rVV10": 191.5, "r²SCAN": 199.5, "PBEsol": 174.6, "LDA": 180.7, "HSE06": 190.6, "methods_agree_on_the_sign": "yes"}, "rock salt": {"r²SCAN+rVV10": 370.3, "r²SCAN": 422.9, "PBEsol": 350.6, "LDA": 352.9, "HSE06": 414.9, "methods_agree_on_the_sign": "yes"}, "zinc blende": {"r²SCAN+rVV10": 39.9, "r²SCAN": 39.1, "PBEsol": 34.6, "LDA": 35.9, "HSE06": 45.9, "methods_agree_on_the_sign": "yes"}}, "lowest_of_these": {"r²SCAN+rVV10": "wurtzite", "r²SCAN": "wurtzite", "PBEsol": "wurtzite", "LDA": "wurtzite", "HSE06": "wurtzite"}, "changes": {"from": "GaN, stress-free", "the layered hexagonal (held flat) phase's energy over the wurtzite phase's, in meV per formula unit": {"r²SCAN+rVV10": -298.7, "r²SCAN": -295.9, "PBEsol": -293.5, "LDA": -306.3, "HSE06": -299.1, "methods_agree_on_the_sign": "yes"}, "the rock salt phase's energy over the wurtzite phase's, in meV per formula unit": {"r²SCAN+rVV10": -521.0, "r²SCAN": -524.2, "PBEsol": -509.9, "LDA": -527.7, "HSE06": -540.2, "methods_agree_on_the_sign": "yes"}, "the zinc blende phase's energy over the wurtzite phase's, in meV per formula unit": {"r²SCAN+rVV10": 26.2, "r²SCAN": 25.1, "PBEsol": 23.0, "LDA": 25.1, "HSE06": 27.0, "methods_agree_on_the_sign": "yes"}, "the wurtzite phase's gap, in eV": {"r²SCAN+rVV10": -0.57, "r²SCAN": -0.55, "PBEsol": -0.47, "LDA": -0.58, "HSE06": -0.65, "methods_agree_on_the_sign": "yes"}, "the wurtzite phase's last filled and first empty levels, in eV": {"HSE06": [0.39, -0.26]}}, "phases": {"wurtzite": {"search": "PET-MAD relaxed 51 starts, of which 51 kept this phase, and r²SCAN+rVV10 refined 2.", "r²SCAN+rVV10": {"a_A": 3.318, "c_A": 5.197, "c_over_a": 1.566, "mean_u": 0.3883, "least_and_most_buckling_of_a_column_A": [0.36, 0.68], "volume_per_cation_site_A3": 24.78, "by_element": {"Ga": {"coordination": 3.9, "bond_A": 1.954, "bader_charge_e": 1.65}, "Zn": {"coordination": 3.9, "bond_A": 2.036, "bader_charge_e": 1.1}, "Zr": {"coordination": 3.9, "bond_A": 2.072, "bader_charge_e": 2.3}, "N": {"coordination": 3.9, "bond_A": 2.002, "bader_charge_e": -1.67}}}, "r²SCAN": {"a_A": 3.325, "c_A": 5.217}, "PBEsol": {"a_A": 3.317, "c_A": 5.193}, "LDA": {"a_A": 3.289, "c_A": 5.133}, "gap_eV": {"r²SCAN+rVV10": 1.8, "r²SCAN": 1.81, "PBEsol": 1.42, "LDA": 1.55, "HSE06": 2.61}}, "layered hexagonal (held flat)": {"r²SCAN+rVV10": {"a_A": 3.447, "c_A": 4.685, "c_over_a": 1.359, "mean_u": 0.5, "least_and_most_buckling_of_a_column_A": [0.0, 0.0], "volume_per_cation_site_A3": 24.11, "by_element": {"Ga": {"coordination": 3.7, "bond_A": 1.975, "bader_charge_e": 1.67}, "Zn": {"coordination": 3.7, "bond_A": 2.053, "bader_charge_e": 1.12}, "Zr": {"coordination": 4.4, "bond_A": 2.105, "bader_charge_e": 2.31}, "N": {"coordination": 3.9, "bond_A": 2.026, "bader_charge_e": -1.7}}}, "r²SCAN": {"a_A": 3.45, "c_A": 4.716}, "PBEsol": {"a_A": 3.447, "c_A": 4.678}, "LDA": {"a_A": 3.417, "c_A": 4.634}, "gap_eV": {"r²SCAN+rVV10": 1.39, "r²SCAN": 1.43, "PBEsol": 1.01, "LDA": 0.99, "HSE06": 2.17}, "last_filled_and_first_empty_levels'_shifts_from_the_wurtzite_phase_eV": {"HSE06": [0.41, -0.03]}}, "rock salt": {"search": "PET-MAD relaxed 51 starts, of which 51 kept this phase, and r²SCAN+rVV10 refined 4.", "r²SCAN+rVV10": {"a_A": 4.368, "volume_per_cation_site_A3": 20.83, "by_element": {"Ga": {"coordination": 5.6, "bond_A": 2.12, "bader_charge_e": 1.7}, "Zr": {"coordination": 5.8, "bond_A": 2.194, "bader_charge_e": 2.38}, "Zn": {"coordination": 5.6, "bond_A": 2.217, "bader_charge_e": 1.16}, "N": {"coordination": 5.6, "bond_A": 2.162, "bader_charge_e": -1.73}}}, "r²SCAN": {"a_A": 4.385}, "PBEsol": {"a_A": 4.363}, "LDA": {"a_A": 4.327}, "gap_eV": {"r²SCAN+rVV10": 1.85, "r²SCAN": 1.93, "PBEsol": 1.44, "LDA": 1.43, "HSE06": 2.58}, "last_filled_and_first_empty_levels'_shifts_from_the_wurtzite_phase_eV": {"HSE06": [-0.05, -0.07]}}, "zinc blende": {"search": "PET-MAD relaxed 51 starts, of which 51 kept this phase, and r²SCAN+rVV10 refined 2.", "r²SCAN+rVV10": {"a_A": 4.635, "volume_per_cation_site_A3": 24.89, "by_element": {"Ga": {"coordination": 3.9, "bond_A": 1.957, "bader_charge_e": 1.62}, "Zr": {"coordination": 4.0, "bond_A": 2.064, "bader_charge_e": 2.27}, "Zn": {"coordination": 3.9, "bond_A": 2.04, "bader_charge_e": 1.08}, "N": {"coordination": 3.9, "bond_A": 2.002, "bader_charge_e": -1.65}}}, "r²SCAN": {"a_A": 4.646}, "PBEsol": {"a_A": 4.633}, "LDA": {"a_A": 4.59}, "gap_eV": {"r²SCAN+rVV10": 1.66, "r²SCAN": 1.68, "PBEsol": 1.3, "LDA": 1.38, "HSE06": 2.4}, "last_filled_and_first_empty_levels'_shifts_from_the_wurtzite_phase_eV": {"HSE06": [-0.05, -0.26]}}}, "r²SCAN+rVV10_structure_of_the_wurtzite_phase": {"cell_A": [[9.955, 0.0, 0.0], [0.0, 11.495, 0.0], [0.0, 0.0, 10.394]], "fractional_positions": {"Ga": "0.9969 0.0098 0.0075; 0.1651 0.2436 0.0025; 0.9995 0.0091 0.5021; 0.1617 0.2460 0.5030; 0.0047 0.1719 0.7518; 0.1721 0.4082 0.7482; 0.9986 0.6668 0.2564; 0.9970 0.4940 0.5128; 0.9962 0.6597 0.7457; 0.3264 0.1666 0.2527; 0.5022 0.4057 0.2521; 0.4995 0.2437 0.5139; 0.4987 0.9250 0.2516; 0.4947 0.9381 0.7547; 0.8362 0.2434 0.9926; 0.6698 0.0016 0.5014; 0.8372 0.2446 0.5097; 0.6685 0.1691 0.7498; 0.8288 0.4111 0.7497; 0.6642 0.4937 0.9953; 0.8428 0.9181 0.2563; 0.6707 0.4921 0.5099; 0.8333 0.7480 0.5006; 0.6782 0.6555 0.7577", "Zn": "0.0101 0.1614 0.2531; 0.1677 0.4044 0.2513; 0.1649 0.9320 0.2516; 0.1708 0.9325 0.7532; 0.3298 0.0066 0.0070; 0.3292 0.0113 0.4986; 0.3274 0.1608 0.7450; 0.4980 0.4175 0.7485; 0.3316 0.4918 0.0054; 0.3248 0.6587 0.7569; 0.6732 0.9980 0.0018; 0.8340 0.7570 0.0037", "Zr": "0.0034 0.4962 0.9881; 0.1504 0.7665 0.9891; 0.1609 0.7601 0.5073; 0.4933 0.2497 0.9773; 0.5040 0.7581 0.9656; 0.3307 0.6683 0.2228; 0.3319 0.4911 0.4878; 0.5035 0.7568 0.5209; 0.6676 0.1591 0.2446; 0.8421 0.4106 0.2526; 0.6702 0.6683 0.2411; 0.8375 0.9177 0.7489", "N": "0.9917 0.9994 0.1910; 0.1702 0.2450 0.1868; 0.9960 0.1692 0.4465; 0.1516 0.4129 0.4476; 0.9978 0.0130 0.6891; 0.1604 0.2519 0.6880; 0.9989 0.1703 0.9396; 0.1711 0.4068 0.9361; 0.0024 0.5078 0.1884; 0.1513 0.7497 0.1936; 0.9913 0.6584 0.4458; 0.1545 0.9241 0.4469; 0.9980 0.4940 0.7017; 0.1569 0.7482 0.7050; 0.9896 0.6649 0.9314; 0.1567 0.9345 0.9454; 0.3415 0.0047 0.2022; 0.4960 0.2489 0.1860; 0.3332 0.1819 0.4402; 0.5169 0.4069 0.4417; 0.3376 0.9944 0.6849; 0.5069 0.2473 0.6990; 0.3208 0.1688 0.9396; 0.5013 0.4256 0.9447; 0.3427 0.4934 0.2172; 0.5061 0.7618 0.1797; 0.3372 0.6738 0.4366; 0.5135 0.9162 0.4407; 0.3253 0.4979 0.6834; 0.5101 0.7495 0.7242; 0.3243 0.6684 0.9738; 0.5016 0.9304 0.9377; 0.6722 0.9872 0.1998; 0.8354 0.2474 0.1822; 0.6698 0.1660 0.4465; 0.8344 0.4124 0.4526; 0.6632 0.0059 0.6888; 0.8336 0.2498 0.6956; 0.6763 0.1654 0.9404; 0.8253 0.4087 0.9419; 0.6653 0.4918 0.1897; 0.8421 0.7529 0.2023; 0.6685 0.6609 0.4450; 0.8349 0.9144 0.4503; 0.6737 0.4997 0.6932; 0.8333 0.7393 0.6876; 0.6784 0.6560 0.9481; 0.8428 0.9201 0.9416"}}, "run_times": ["one phase's search with PET-MAD, and its r²SCAN+rVV10 relaxations in our DFT code, 6 runs (96 atoms): 186 to 487 s each on 4 vCPUs (AMD EPYC).", "one route's r²SCAN+rVV10 relaxations and elastic bands in our DFT code, with starts and steps from PET-MAD (96 atoms): 896 s on 4 vCPUs (AMD EPYC).", "r²SCAN+rVV10 single points in our DFT code, with a search for lower electronic states and Bader charges (96 atoms): 629 s on 8 vCPUs (AMD EPYC).", "the phases, bands and saddle relaxed again in r²SCAN, in our DFT code, with steps from PET-MAD (96 atoms): 763 s on 8 vCPUs (AMD EPYC).", "r²SCAN single points in our DFT code, with a search for lower electronic states (96 atoms): 306 s on 16 vCPUs (AMD EPYC).", "the phases, bands and saddle relaxed again in PBEsol, in our DFT code, with steps from PET-MAD (96 atoms): 600 s on 8 vCPUs (AMD EPYC).", "PBEsol single points in our DFT code, with a search for lower electronic states (96 atoms): 259 s on 16 vCPUs (Intel Xeon).", "the phases, bands and saddle relaxed again in LDA, in our DFT code, with steps from PET-MAD (96 atoms): 846 s on 8 vCPUs (AMD EPYC).", "LDA single points in our DFT code, with a search for lower electronic states (96 atoms): 58 s on 16 vCPUs (AMD EPYC).", "HSE06 single points in our DFT code, with a search for lower electronic states (96 atoms): 91 s on one H200."]}